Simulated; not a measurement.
{"formula": "LaTaO4", "space_group": "C2/c", "property": "lattice thermal conductivity", "of": {"temperature_K": 600}, "method": {"name": "the phonons' Boltzmann equation with three-phonon, four-phonon and isotope scattering, and wave-like tunnelling between branches, on forces from r²SCAN", "program": "The DFT code, phono3py 4.13 and FourPhonon 1.3, with our own scripts for the force constants", "known_error": "In our test of r²SCAN near 300 K on 7 crystals with such strongly damped phonons, it was typically a factor of 1.4 from the measured value, and mostly too low."}, "notes": ["The crystal is taken as perfectly ordered, and any mixing of its elements on one kind of site, as in a solid solution, would usually lower the conductivity, and greatly if their masses differ widely.", "The conductivity is a mean over directions, for the perfect lattice as it is at 0 K, whether or not that survives to this temperature.", "The force constants were fitted to the forces in 118 randomly displaced supercells, with Born charges found by perturbation theory with r²SCAN.", "The strongest bonds set the cubic forces' share, which says little of a loosely held atom.", "The carriers' medians are weighted by the heat that each mode carries, and that of the free path needn't be the product of the other two. These medians follow whichever modes still carry the heat, so more scattering can raise them.", "Branches are counted from the lowest at each wavevector.", "The phonons' mesh has 770 wavevectors, and a listed mode's share of the heat is that of all its equivalent wavevectors together. The modes nearest Γ also stand for the longer waves that the mesh misses, so their shares, and those of the lowest frequencies, depend on the mesh.", "Tunnelling between branches is in the conductivity, and is left out of the shares of the heat and of the medians.", "Wavevectors q are in the reciprocal axes of the conventional cell. After ≡ comes the shortest equivalent one.", "The values leave out spin–orbit coupling.", "The remaining notes are on the crystal's structure and ground state.", "In a wide-gap oxide of Ti, V, Nb, Ta, Mo or W, the gap in r²SCAN is typically 0 to 15% below the measured edge of absorption, by our tests."], "caution": "Some of these results are doubtful; see the notes after them.", "values": {"conductivity_W_per_m_K": 2.1, "conductivity_by_axis_W_per_m_K": {"a": 2.3, "b": 1.8, "c": 2.5}, "principal_conductivities_W_per_m_K": [1.8, 2.2, 2.5], "isotopically_pure_conductivity_W_per_m_K": 2.1, "conductivity_in_100_nm_grains_W_per_m_K": 1.9, "conductivity_by_axis_within_one_100_nm_grain_W_per_m_K": {"a": 2.1, "b": 1.6, "c": 2.2}, "frequency_below_which_heat_is_carried_in_100_nm_grains_cm-1": {"50%": 83, "90%": 442}, "percent_of_heat_by_the_lowest_three_branches_in_100_nm_grains": 54, "lattice_thermal_diffusivity_mm2_per_s": 0.77, "isochoric_heat_capacity_MJ_per_m3_K": 2.79, "heat_carriers": {"median_free_path_nm": 4.4, "median_speed_km_per_s": 2.5, "median_lifetime_ps": 1.9, "percent_of_heat_capacity_that_carries_half_the_heat": 1.7}, "frequency_below_which_heat_is_carried_cm-1": {"50%": 69, "90%": 405}, "percent_of_heat_by_frequency_cm-1": {"0 to 100": 61, "100 to 200": 17, "200 to 300": 5, "300 to 400": 6, "400 to 500": 3, "500 to 600": 2, "600 to 700": 3, "over 700": 2}, "percent_of_heat_by_branch": {"1": 15, "2": 24, "3": 21, "4": 2, "5": 3, "6": 3, "7 to 36": 31}, "modes_that_carry_the_most_heat": [{"branch": 3, "at": "q = (0, 0, 1/11)", "equivalent_wavevectors": 2, "frequency_cm-1": 43, "speed_km_per_s": 5.5, "lifetime_ps": 13, "percent_of_heat": 3.2}, {"branch": 3, "at": "q = (0, 1/5, 0)", "equivalent_wavevectors": 2, "frequency_cm-1": 28, "speed_km_per_s": 4.8, "lifetime_ps": 19, "percent_of_heat": 2.6}, {"branch": 2, "at": "q = (1/7, 0, −1/11)", "equivalent_wavevectors": 2, "frequency_cm-1": 23, "speed_km_per_s": 3.3, "lifetime_ps": 28, "percent_of_heat": 2.3}, {"branch": 3, "at": "q = (1/7, 0, 0)", "equivalent_wavevectors": 2, "frequency_cm-1": 48, "speed_km_per_s": 5.5, "lifetime_ps": 8.6, "percent_of_heat": 2.1}, {"branch": 3, "at": "q = (0, 1/5, 1/11)", "equivalent_wavevectors": 4, "frequency_cm-1": 52, "speed_km_per_s": 5.1, "lifetime_ps": 5.4, "percent_of_heat": 1.9}, {"branch": 3, "at": "q = (1/7, 1/5, 0)", "equivalent_wavevectors": 4, "frequency_cm-1": 54, "speed_km_per_s": 5.0, "lifetime_ps": 5.3, "percent_of_heat": 1.8}, {"branch": 2, "at": "q = (0, 1/5, 1/11)", "equivalent_wavevectors": 4, "frequency_cm-1": 27, "speed_km_per_s": 2.7, "lifetime_ps": 18, "percent_of_heat": 1.7}, {"branch": 2, "at": "q = (1/7, 1/5, −1/11)", "equivalent_wavevectors": 4, "frequency_cm-1": 29, "speed_km_per_s": 3.1, "lifetime_ps": 14, "percent_of_heat": 1.7}], "heat_capacity_weighted_anharmonic_linewidth_percent_of_frequency": 6.1, "cubic_forces_at_classical_thermal_displacements_percent_of_harmonic": 20, "four_phonon_percent_of_heat_carrying_phonons_scattering": 14, "tunnelling_percent_of_conductivity": 26}, "structure": {"cell": {"a": 7.251, "b": 11.479, "c": 5.153, "beta": 129.34}, "sites": [["La", "4e", 0, 0.1328, 0.25], ["Ta", "4e", 0, 0.5969, 0.25], ["O", "8f", 0.1483, 0.2967, 0.6623], ["O", "8f", 0.2299, 0.4683, 0.196]], "relaxed_in": "r²SCAN", "starting_structure": "a calculated one from the Alexandria database"}, "ground_state": {"method": "r²SCAN", "program": "dft", "energy_above_hull_meV_per_atom": 0, "magnetic_order": "none"}, "notes_on_the_results": {"notes": ["The direction of the lowest principal value lies along b.", "The conductivity would be 13% higher without four-phonon scattering, and unchanged in the relaxation-time approximation.", "Our own correction for the longest sound waves, which phono3py's mesh samples poorly, gives 9% of the conductivity.", "The grains' walls are taken to scatter every phonon. The conductivity in grains includes 0.56 W/(m K) of tunnelling, which was calculated again with the walls' scattering added to the modes' widths. The values by axis within one grain include tunnelling.", "Tunnelling isn't calculated again for the mean values without four-phonon scattering and with one isotope of each element, but is held at 0.56 W/(m K).", "By the fitted force constants, the lowest optical mode at Γ is 99 cm⁻¹, moving the atoms mostly along a, with 52% of its kinetic energy on Ta and 43% on La; and the lowest mode of the waves that double the cell, at the zone-boundary point q = (1, 0, 0) ≡ (0, 1, 0), is 61 cm⁻¹, moving the atoms mostly along a, with 50% of its kinetic energy on Ta and 42% on La. A mode can be low because its atoms are heavy, so these shares needn't show which atom is held most loosely.", "At 600 K its phonons are strongly damped. Heat then also shifts their frequencies, which is left out, and can change the value by a third or more.", "A separate calculation of its harmonic spectrum, by frozen waves, found no imaginary mode at its own wavevectors."]}, "run_times": {"this_property": ["Drawing of randomly displaced supercells: 2 s on 4 vCPUs (Intel Xeon).", "r²SCAN single point, 28 runs: from 9 s (60 atoms, 6 k-points) to 15 s (60 atoms, 9 k-points) on 16 vCPUs (AMD EPYC), summing to 5.2 min.", "r²SCAN single point, 94 runs: from 10 s (36 atoms, 4 k-points) to 30 s (48 atoms, 2×2×2 k-mesh) on 4 vCPUs (AMD EPYC), summing to 30 min.", "r²SCAN DFPT permittivity and Born charges with their ground state (12 atoms, 60 k-points, further k-points of its own for the field's response): 10 s on 16 vCPUs (AMD EPYC).", "phono3py and FourPhonon, phonon Boltzmann transport with three-phonon scattering and randomly sampled four-phonon processes, after a fit of force constants to given forces (12 atoms, 770 three-phonon q-points): 5.9 min on 16 vCPUs (AMD EPYC).", "Together these used 5.0 vCPU-hours."]}}